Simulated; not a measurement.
{"formula": "Rh(O2)F4", "space_group": "P-1", "property": "phonon spectrum", "method": {"name": "harmonic phonons by finite displacements in r²SCAN+rVV10", "program": "Our DFT code for the forces and phonopy 4.13 for the interpolation, with our own scripts for the force constants and sums", "known_error": "In our tests of r²SCAN, 11 of 136 crystals with a measured structure had an imaginary mode, and in 7 crystals whose lowest mode was at 20i to 73i cm⁻¹, VASP's lay within 9 cm⁻¹ of it."}, "notes": ["The band gap in r²SCAN+rVV10 is too small for Born charges, so the LO–TO splitting is left out near Γ, and the top of each band of modes may be too low. So may the highest frequency, and any gap between the bands may be too wide or not be real.", "A negative frequency is an imaginary one.", "Wavevectors q are in the reciprocal axes of the conventional cell.", "The remaining notes are on the crystal's structure and ground state.", "Without a U, the gap in r²SCAN+rVV10 of a compound with moments on an open d shell can be several times too narrow.", "r²SCAN+rVV10 can choose the wrong magnetic order, or give one to a crystal that really has none."], "caution": "Some of these results are doubtful; see the notes after them.", "values": {"has_imaginary_modes": null, "highest_frequency_cm-1": 1599, "optical_frequencies_at_gamma_cm-1": [39, 63, 68, 116, 134, 151, 153, 212, 241, 264, 310, 461, 467, 490, 571, 598, 671, 1593], "frequencies_at_zone_boundary_cm-1": {"q = (0, 0, 1/2)": [15, 24, 39, 46, 56, 65, 118, 133, 140, 148, 217, 242, 264, 310, 461, 467, 490, 571, 603, 668, 1599], "q = (0, 1/2, 0)": [27, 40, 54, 70, 76, 86, 111, 136, 152, 154, 220, 229, 261, 304, 461, 465, 492, 575, 579, 678, 1576], "q = (0, 1/2, 1/2)": [43, 48, 55, 60, 77, 77, 127, 137, 141, 149, 218, 232, 261, 304, 461, 464, 492, 575, 582, 675, 1580], "q = (1/2, 0, 1/2)": [54, 79, 104, 118, 125, 137, 152, 157, 172, 226, 241, 251, 278, 347, 421, 429, 491, 555, 583, 653, 1521], "q = (1/2, 0, 0)": [56, 82, 103, 115, 133, 135, 143, 161, 168, 226, 241, 252, 278, 347, 422, 429, 491, 555, 584, 653, 1525], "q = (1/2, 1/2, 0)": [62, 79, 82, 117, 121, 131, 139, 147, 153, 221, 261, 264, 278, 349, 424, 430, 498, 552, 576, 660, 1519], "q = (1/2, 1/2, 1/2)": [62, 82, 90, 105, 114, 132, 141, 153, 156, 221, 260, 264, 278, 349, 424, 429, 499, 552, 576, 661, 1517]}, "dispersion_cm-1": {"(ζ, 0, 0)": {"ζ = 0": [0, 0, 0, 39, 63, 68, 116, 134, 151, 153, 212, 241, 264, 310, 461, 467, 490, 571, 598, 671, 1593], "ζ = 1/8*": [20, 28, 42, 57, 92, 96, 113, 136, 152, 156, 214, 244, 270, 302, 460, 476, 498, 554, 598, 668, 1582], "ζ = 1/4*": [46, 58, 63, 78, 111, 129, 135, 155, 165, 168, 219, 253, 282, 289, 451, 493, 509, 518, 598, 662, 1558], "ζ = 3/8*": [54, 74, 95, 104, 122, 137, 144, 157, 168, 213, 231, 257, 272, 323, 434, 455, 497, 541, 592, 655, 1534], "ζ = 1/2": [56, 82, 103, 115, 133, 135, 143, 161, 168, 226, 241, 252, 278, 347, 422, 429, 491, 555, 584, 653, 1525]}, "(0, ζ, 0)": {"ζ = 0": [0, 0, 0, 39, 63, 68, 116, 134, 151, 153, 212, 241, 264, 310, 461, 467, 490, 571, 598, 671, 1593], "ζ = 1/8*": [0, 17, 24, 32, 62, 75, 115, 134, 151, 153, 212, 240, 264, 309, 461, 466, 491, 569, 598, 672, 1590], "ζ = 1/4*": [-21, 29, 35, 52, 64, 84, 113, 135, 152, 154, 214, 237, 263, 307, 461, 466, 491, 567, 595, 674, 1585], "ζ = 3/8*": [13, 38, 47, 67, 70, 87, 112, 136, 152, 154, 217, 232, 262, 305, 461, 465, 492, 570, 587, 677, 1579], "ζ = 1/2": [27, 40, 54, 70, 76, 86, 111, 136, 152, 154, 220, 229, 261, 304, 461, 465, 492, 575, 579, 678, 1576]}, "(0, 0, ζ)": {"ζ = 0": [0, 0, 0, 39, 63, 68, 116, 134, 151, 153, 212, 241, 264, 310, 461, 467, 490, 571, 598, 671, 1593], "ζ = 1/8*": [6, 8, 15, 39, 62, 69, 116, 134, 150, 152, 213, 241, 264, 310, 461, 467, 490, 571, 599, 671, 1594], "ζ = 1/4*": [11, 16, 28, 39, 59, 69, 115, 135, 145, 151, 215, 241, 264, 310, 461, 467, 490, 571, 600, 670, 1596], "ζ = 3/8*": [14, 21, 39, 40, 57, 67, 117, 135, 141, 149, 216, 242, 264, 310, 461, 467, 490, 571, 602, 668, 1598], "ζ = 1/2": [15, 24, 39, 46, 56, 65, 118, 133, 140, 148, 217, 242, 264, 310, 461, 467, 490, 571, 603, 668, 1599]}}, "density_of_states": {"bin_width_cm-1": 100, "percent_of_modes": [18, 26, 18, 3, 12, 11, 5, 0, 0, 0, 0, 0, 0, 0, 0, 5], "percent_imaginary": 1.2}, "mean_frequency_cm-1": null, "zero_point_energy_meV_per_atom": null, "vibrational_entropy_J_per_K_mol_atoms": null, "isochoric_heat_capacity_J_per_K_mol_atoms": null}, "structure": {"cell": {"a": 3.055, "b": 4.475, "c": 8.004, "alpha": 62.94, "beta": 87.61, "gamma": 90.79}, "sites": [["Rh", "1a", 0, 0, 0], ["O", "2i", 0.4871, 0.1259, 0.5074], ["F", "2i", 0.0155, 0.8232, 0.8287], ["F", "2i", 0.4852, 0.7133, 0.1372]], "relaxed_in": "r²SCAN+rVV10", "starting_structure": "a calculated one from the Alexandria database"}, "ground_state": {"method": "r²SCAN+rVV10", "program": "our DFT code", "energy_above_hull_meV_per_atom": 47, "magnetic_order": "antiferromagnetic"}, "notes_on_the_results": {"notes": ["The force constants are from frozen waves at 12 distinct wavevectors, on a superlattice that is at least 8 Å across. The softest waves were calculated again with more k-points. 2 further waves were calculated apart, and the interpolation doesn't use them.", "With so small a gap the electrons are smeared by 0.15 eV, as a metal's are, which can put some of them across it.", "It isn't settled whether any mode is imaginary. Although no mode is imaginary at the wavevectors that were calculated, the interpolation makes 1.2% of the modes between them imaginary, down to 62i cm⁻¹. Calculated directly at q = (1/4, 1/4, 0), where it gave 60i, the lowest mode is 50 cm⁻¹. At its other dips, calculated directly, the lowest mode is 45 cm⁻¹ at q = (1/4, 1/4, 1/2) and 32 cm⁻¹ at q = (0, 1/4, −1/4). The interpolation dips at q = (1/8, 1/8, 1/8) and q = (1/8, 3/8, 3/8) too, where there is no direct result.", "The zone's boundary is listed only where a wave doubles the cell. The softest mode there has 58% of its kinetic energy on Rh and 42% on F, and moves the atoms mostly along b.", "The sums over the modes don't count as values, since they need every mode to be real, which is in doubt. With every imaginary mode, which is 1.2% of all, taken as a real one of the same size, the sums over the zone give a mean frequency of 330 cm⁻¹, a zero-point energy of 61.3 meV per atom, and at 298 K an entropy of 27.2 and a heat capacity of 20.0 J/(K·mol of atoms). The lowest gap in the spectrum runs from 349 to 421 cm⁻¹.", "The forces are those of its calculated antiferromagnetic order at 0 K.", "The dispersion's lines are in the reciprocal axes of the conventional cell, and run from Γ up to the wave that doubles the primitive cell. A point with * is interpolated, which is least sure for the lowest branches, and can make a real mode imaginary. On a superlattice under 10 Å across, a low mode with * can be off by half or more, as one was in our test of HfVGe. Here the interpolation may well make the lowest modes too soft. Without the LO–TO splitting, its longitudinal modes may be too low at ζ = 0, and any interpolated point is less sure.", "The remaining notes are on the crystal's structure and ground state.", "The crystal's relaxation moved far from the starting structure.", "The ground state leaves out spin–orbit coupling, which is strong on Rh, and can change or remove the moments, and with them the order and any gap."]}, "run_times": {"this_property": ["Our DFT code, r²SCAN+rVV10 single point, 250 runs (spin-polarised): from 27 s (14 atoms, 480 k-points) to 4.9 min (56 atoms, 128 k-points) on 16 vCPUs (AMD EPYC), summing to 11 h.", "phonopy, phonon spectrum and thermal properties from given force constants (7 atoms): 3 s on 4 vCPUs (AMD EPYC).", "phonopy, phonon density of states from given force constants (7 atoms): 2 s on 4 vCPUs (AMD EPYC).", "phonopy, phonon dispersion from given force constants (7 atoms): 1 s on 4 vCPUs (Intel Xeon).", "Together these used 168 vCPU-hours."]}}